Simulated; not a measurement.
{"formula": "Au4In2Bi3", "space_group": "C2/m", "property": "orbital make-up of the electronic states", "method": {"name": "r²SCAN+rVV10, with Löwdin's projections of the states", "program": "our DFT code", "known_error": "In our tests on 61 crystals, our DFT code and VASP agreed within 0.05 eV on a centre and 1 point on a share nine times in ten, but another choice of orbitals often changes a share by 10 to 60% of itself, and typically moves a centre by 0.1 eV, or by 0.3 for an early metal's d and 0.7 for a metal's p."}, "notes": ["Our DFT code projects the states on free atoms' orbitals, made orthogonal by Löwdin's method, and our own script averages over energy, so counts and shares are approximate.", "A shell's centre is the mean energy of the middle 80% of its filled states, over all its element's atoms, and its marks are the means around their 10% and 90% points. Its count includes its share of the bonds, so a formally empty shell has one too.", "Energies are from the Fermi level, and states are counted down to −12 eV, or −17 for In 5s, In 5p, Bi 6s and Bi 6p. A shell may have gaps between its marks, so its centre is a mean and needn't be a level. Weight in a distant band can pull a mark far out, and the centre too.", "Densities of states are of both spins, and are converged to about 5%, except beside narrow peaks and in dips. Those at the Fermi level are averaged over about 0.1 eV, so beside a steep edge they take in its tail.", "The rest of the states lies in shells that aren't named, such as most elements' outer s, or in no orbital, as between the atoms. Most metals' empty p shells aren't projected on, so their neighbours' counts and shares take in part of that weight.", "These states are calculated without spin–orbit coupling, which would split Au 5d, Bi 6p and In 5p."], "values": {"filled_shells": {"Au 5d": {"electrons_per_atom": 9.6, "centre_eV": -4.87, "lower_mark_eV": -6.1, "upper_mark_eV": -3.5}, "In 5s": {"electrons_per_atom": 1.4, "centre_eV": -5.48, "lower_mark_eV": -8.2, "upper_mark_eV": -1.1}, "In 5p": {"electrons_per_atom": 2.0, "centre_eV": -3.72, "lower_mark_eV": null, "upper_mark_eV": -0.6}, "Bi 6s": {"electrons_per_atom": 1.9, "centre_eV": -10.96, "lower_mark_eV": -12.3, "upper_mark_eV": -4.3}, "Bi 6p": {"electrons_per_atom": 3.1, "centre_eV": -3.1, "lower_mark_eV": -6.4, "upper_mark_eV": -0.5}}, "states_at_the_fermi_level_per_eV_per_atom": 0.42, "mean_states_per_eV_per_atom_in_ranges_from_the_fermi_level": {"−1.5 to 0 eV": 0.43, "−0.3 to 0 eV": 0.43, "0 to 0.3 eV": 0.43, "0 to 1.5 eV": 0.43}, "shares_at_the_fermi_level_percent": {"Bi 6p": 53, "In 5p": 17, "Au 5d": 10, "In 5s": 6, "Bi 6s": 2, "the rest": 12}, "states_at_the_fermi_level_per_eV_per_atom_of_its_element": {"Au 5d": 0.094, "In 5s": 0.12, "In 5p": 0.32, "Bi 6s": 0.026, "Bi 6p": 0.65}}, "structure": {"cell": {"a": 11.798, "b": 4.211, "c": 9.455, "beta": 109.85}, "sites": [["Au", "4i", 0.1156, 0, 0.6074], ["Au", "4i", 0.316, 0, 0.8744], ["In", "4i", 0.3533, 0, 0.1778], ["Bi", "2a", 0, 0, 0], ["Bi", "4i", 0.3798, 0, 0.6003]], "relaxed_in": "r²SCAN+rVV10", "starting_structure": "a calculated one from the Alexandria database"}, "ground_state": {"method": "r²SCAN+rVV10", "program": "our DFT code", "energy_above_hull_meV_per_atom": 101, "magnetic_order": "none"}, "notes_on_the_results": {"notes": ["Part of In 5p lies far down, among the s bands, which pull its lower mark down to −9.3 eV, so that isn't given as a value.", "Within 1.5 eV of the Fermi level the density of states, per eV and atom and averaged over about 0.1 eV, is highest (0.48) at +0.75 eV. Within 1.5 eV of the Fermi level it is lowest (0.36) at the upper end of that range."]}, "run_times": {"this_property": ["Our DFT code, r²SCAN+rVV10 single point with density of states (9 atoms, 324 k-points, 2,312-point k-mesh for the density of states): 95 s on 16 vCPUs (Intel Xeon)."]}}